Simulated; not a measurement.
{"formula": "Cs2AgH3", "space_group": "C2/c", "property": "band gap under pressure", "method": {"name": "r²SCAN, from cells of slightly less and more volume with the shape and atoms relaxed, at 0 K", "program": "dft", "known_error": "In our tests of r²SCAN on nine mostly stiff crystals without moments, the gap's dE/d ln V was on average 1.0 eV from the measured one and its dE/dP 7 meV per GPa, though a soft crystal's error per GPa can be many times that."}, "notes": ["The remaining notes are on the crystal's structure and ground state.", "The gap in r²SCAN is typically 20 to 30% too narrow, by our tests."], "caution": "Some of these results are doubtful; see the notes after them.", "values": {"gap_slope_with_pressure_meV_per_GPa": 50.3, "gap_slope_with_log_volume_eV": -0.55, "least_direct_gap_slope_with_log_volume_eV": -1.61, "hydrostatic_bulk_modulus_GPa": 10.9}, "structure": {"cell": {"a": 11.29, "b": 7.381, "c": 8.532, "beta": 118.35}, "sites": [["Cs", "8f", 0.1607, 0.1788, 0.1836], ["Ag", "4e", 0, 0.5952, 0.25], ["H", "4e", 0, 0.8397, 0.25], ["H", "8f", 0.1361, 0.4754, 0.4261]], "relaxed_in": "r²SCAN", "starting_structure": "a guess, made by putting other elements into another crystal's structure, and relaxing or resizing it with learned potentials"}, "ground_state": {"method": "r²SCAN", "program": "dft", "energy_above_hull_meV_per_atom": 11, "band_gap_eV": 2.27, "magnetic_order": "none"}, "notes_on_the_results": {"notes": ["With 2% less and more volume (steps of 0.02 in ln V), and the shape and atoms relaxed, the pressure changes by +0.23 and −0.21 GPa, which is a bulk modulus of 10.9 GPa. Each 1% of volume changes a by 0.38%, b by 0.36% and c by 0.28%, and the angles too.", "The r²SCAN gap changes by +12 meV when squeezed and by −10 meV when stretched, so dE/d ln V is −0.55 eV and dE/dP is 50.3 meV per GPa.", "The least direct gap changes by +33 meV when squeezed and by −31 meV when stretched, so its dE/d ln V is −1.61 eV and its dE/dP is 147.3 meV per GPa.", "A slope of under 1 eV in the volume is within the method's error, so even its sign is unsure.", "The remaining notes are on the crystal's structure and ground state.", "The crystal lies 11 meV per atom above another structure of this formula, one from our own calculations in space group P2_1/c."]}, "run_times": {"this_property": ["r²SCAN relaxation in a fixed cell, 9 runs (12 atoms, 144 k-points): from 9 s (1 step) to 35 s (3 steps) on 16 vCPUs, summing to 2.7 min.", "r²SCAN single point with band energies, 3 runs (12 atoms, 36 k-points, bands at 48 k-points): 20 to 23 s each on 4 vCPUs (Intel Xeon), summing to 64 s.", "Together these used 48 vCPU-minutes."]}}